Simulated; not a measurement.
{"formula": "Na2TlScBr6", "space_group": "R3", "property": "spin–orbit splittings at the band edges", "method": {"name": "r²SCAN with spin–orbit coupling", "program": "dft", "known_error": "In our tests on 11 semiconductors with no atom heavier than tellurium, r²SCAN's split-off energies were typically 5% under the measured ones (in Carrier and Wei, arXiv:cond-mat/0403409), while its gaps are usually too narrow, and its spin splittings have had only one test against measurement (Sakano et al., arXiv:1205.3005)."}, "notes": ["The bands, and so the gap, were made self-consistent with spin–orbit coupling, with no atom moved.", "Coordinates of k are in the reciprocal axes of the conventional cell.", "The remaining notes are on the crystal's structure and ground state.", "The gap of a halide in r²SCAN+rVV10 is typically 25 to 35% too narrow, by our tests."], "structure": {"cell": {"a": 7.299, "c": 20.051}, "sites": [["Na", "3a", 0, 0, 0], ["Na", "3a", 0, 0, 0.4801], ["Tl", "3a", 0, 0, 0.1896], ["Sc", "3a", 0, 0, 0.6703], ["Br", "9b", -0.0001, 0.3041, 0.7428], ["Br", "9b", 0.0465, 0.7386, 0.5878]], "relaxed_in": "r²SCAN+rVV10", "starting_structure": "a calculated one from the Alexandria database"}, "values": {"r²SCAN_gap_without_the_coupling_eV": 3.15, "r²SCAN_gap_with_the_coupling_eV": 3.06, "valence_top_at": "near k = (0.26, −0.07, 0.17)", "conduction_bottom_at": "near k = (0.56, −0.1, 0.32)", "valence_spin_splitting_meV": 29, "conduction_split_off_energy_eV": 0.098, "conduction_spin_splitting_meV": 43, "conduction_spin_splitting_coefficient_α_eV_Å": 0.26}, "ground_state": {"method": "r²SCAN+rVV10", "program": "dft", "energy_above_hull_meV_per_atom": 39, "magnetic_order": "none"}, "notes_on_the_results": {"notes": ["Without the coupling, the conduction edge at the zone-boundary point k = (0.5, 0, 0.5) has three levels within 186 meV. With it, the second pair of levels there lies 113 meV higher than the first, and the third 215 meV higher. That fits one threefold level which the crystal field has split, with a split-off energy of 98 meV, though the levels' orbitals weren't examined.", "Without the coupling, the valence edge isn't a threefold level that lies clear of the other bands, so it gets no split-off energy.", "Spins at the valence edge: the band's two branches lie 29 meV apart. The edge is a valley away from the k-points at which time reversal makes them meet, so it has no linear coefficient. Of such points the band comes nearest to the edge at the zone-boundary point k = (0, 0, 1.5), 31 meV lower, near which its branches part by 2αk, with α of 0.08 eV Å across [0 0 1] and under 0.05 along it.", "Spins at the conduction edge: the band's two branches lie 43 meV apart. The edge lies 0.101 Å⁻¹ from the zone-boundary point k = (0.5, 0, 0.5), where time reversal makes them meet, and 14 meV lower than the band there. Near that point they part by 2αk, with a linear coefficient α of 0.26 eV Å roughly along [2 −2 −1], 0.21 roughly along [2 3 0], and next to nothing at right angles to both. The spins mix Rashba's pattern with a radial one. Their component along any one axis makes up at most 59% of their squared length, with each direction of k weighted by its splitting squared. The points that are equivalent to it, or nearly, have other axes, and over them all the share is 36%. Rashba's pattern makes up 69% of the spins' squared length, with the same weights."]}, "run_times": {"this_property": ["r²SCAN single point, 2 runs (10 atoms): 11 s (50 k-points) and 25 s (5×5×5 k-mesh) on 4 vCPUs (Intel Xeon).", "r²SCAN single point with band energies, 3 runs (10 atoms, 50 k-points): from 19 s (bands at 19 k-points) to 29 s (bands at 47 k-points) on 4 vCPUs (Intel Xeon), summing to 71 s.", "r²SCAN+SOC single point with band energies (10 atoms, 50 k-points, with a search for the band edges over many further k-points): 17 s on 16 vCPUs (AMD EPYC).", "Together these used 12 vCPU-minutes."]}}